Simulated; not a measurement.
{"fragment": "CO", "formula": "CO", "covered_by": "O*, 23 in the cell, or 17.0 a nm²", "face": "Mo₃Si(110)", "about": "Part of a network of reactions for the thermal atomic layer deposition of Mo3Si on itself. The slab was cut from the crystal at rev-vdW-DF2's lattice (a = 4.891 Å), and is 6.7 Å thick, with its lowest 44% of atoms held and Si outermost. In rev-vdW-DF2 it had the lowest surface energy of 15 endings of 5 low-index faces that aren't polar, each in its smallest cell, at chemical potentials midway between those of the film's equilibria with its two neighbouring solids. In rev-vdW-DF2's tests of this slab with Cl, CO and an adatom, a finer k-mesh than the energies' moved an energy of adsorption by up to 0.008 eV (0.5%), a wider cell (where the site was the same) by 0.005 eV (0.3%), and more held layers by 0.05 eV (3.1%), where the percentages are of those energies' mean size.", "method": "Plane-wave PAW DFT in our DFT code. rev-vdW-DF2 made the structures and vibrations, from starts that learned potentials proposed, and r²SCAN+rVV10, optB88-vdW and RPBE are single points on those structures. optB88-vdW is close kin to rev-vdW-DF2, so their agreement shows little. RPBE has no dispersion, so it binds large fragments too weakly, to the slab and to each other. A star marks what is adsorbed. Energies are electronic, with no zero-point energy unless they say so. PET-MAD ran with D3 dispersion. The slab is Mo48Si24, with its lowest 32 atoms held, in a cell of 1.35 nm² by 22.5 Å, with a dipole correction. Its k-mesh is 2×2 shifted for structures and 3×3 shifted for energies, which are extrapolated from a Gaussian smearing of 0.2 eV. Each energy had a search for lower electronic states. rev-vdW-DF2's also tested for a magnet, and the other methods have spin only where it found one. In a bond or a structure the slab's atoms are marked (s) and the layer's (l), and z is from the slab's highest atom under the layer alone. Atoms count as bonded within 1.22 times the sum of their covalent radii plus 0.1 Å, and hollows of different stacking aren't told apart. Wavenumbers are with the slab held still, so by the reduced mass the stretch of a bond to one of its atoms is too low, by up to about half where that atom is much the lighter. The layer is held still too, so the stretch of a heavy atom's bond to one of its light atoms can be several times too low. The layer's copies are spectators, and whatever the equation names is added to them. Every structure has that same count, which stay whole on the slab but are arranged anew, and its energy is taken against the layer alone, as its own search arranged it, which needn't be the lowest way. What is added can squeeze the spectators into the rest of a small cell, which can cost more than on a wide face at this coverage. Only a metal atom that is added, bare or in a complex, may bond to spectators, and not if one of its ligands is their like. Any other bond to one counts as another species, and so as another step. Whether such a layer would form, or last at a process's temperature, isn't tested here.", "the_layer_alone_in_rev-vdW-DF2": {"copies_by_their_bonds": {"O to 2 Mo and 1 Si": 15, "O to 1 Mo and 1 Si": 3, "O to 2 Si": 2, "O to 1 Mo and 2 Si": 1, "O to 4 Mo and 1 Si": 1, "O to 3 Mo and 1 Si": 1}, "copies_under_a_slab_atom": 3, "it_rebuilds_the_face": "It moves atoms of the slab by up to about 1.2 Å."}, "known_errors": ["Against 9 binding energies of H, O and small molecules on Ru, Rh and Ir, derived from measurements, the mean absolute error was 0.33 eV (29% of the mean size) in rev-vdW-DF2, 0.49 (43%) in r²SCAN+rVV10, 0.33 (29%) in optB88-vdW and 0.29 (25%) in RPBE. In rev-vdW-DF2, all of them were too strong. RPBE's error is mostly that of NH₃ and two alkanes, which it binds too weakly or not at all. In rev-vdW-DF2, 7 differences between them of over 0.2 eV (0.61 on average) were 25% off, and 100% had the right sign. So rev-vdW-DF2 missed our pass mark (0.2 eV and 25%, with differences under 50% off and 85% right in sign). Trends between faces are barely tested. No measured case had a halogen, a precursor or a large ligand, or was on Mo or a compound.", "That check is of clean faces. Among spectators only two values were checked, water's binding among O on Ru and CO's barrier to burning among O on Rh (with 0.44 of a layer, against the measured 0.5), and the mean absolute error was 0.18 eV (20% of the mean size) in rev-vdW-DF2, 0.33 (37%) in r²SCAN+rVV10, 0.18 (21%) in optB88-vdW and 0.27 (30%) in RPBE. These are too few for a pass.", "A lower arrangement may exist. A fragment that is no step's reactant has seldom had such a start.", "Of 161 random states and tops on covered faces, a search twice as long from another seed found one lower by over 0.1 eV for 29 (18%), by 1.12 eV at most, and only a higher one for 25. It found one for 1 of the 2 that had none.", "In 14 random cases with no spin in the narrower cells, VASP's r²SCAN+rVV10 gave the saddles' heights over their two ends within 0.008 eV of this program's on average (1.0% of their mean size), and 0.04 eV at worst."], "search": "The learned potential PET-MAD relaxed 116 starts, and then 160 changes to the lowest. Some were set aside, as two spectators came within bonding distance (32 starts); one of the slab's atoms left its site (13 starts); it bonded to a spectator (13 starts); a spectator rose out of contact with the slab (1 start). Another learned potential relaxed the lowest again. DFT relaxed 2 of the proposed structures.", "reaction": "CO(g) → CO*", "its_energy_eV": {"covered": {"rev-vdW-DF2": -0.78, "r²SCAN+rVV10": -0.86, "optB88-vdW": -0.84, "RPBE": -0.36, "range": "0.50 eV, 70% of their mean size (0.08 eV without RPBE)", "signs": "agree"}, "clean": {"rev-vdW-DF2": -1.69, "r²SCAN+rVV10": -1.72, "optB88-vdW": -1.66, "RPBE": -1.3}}, "rise_from_the_clean_face_eV": {"rev-vdW-DF2": 0.91, "r²SCAN+rVV10": 0.86, "optB88-vdW": 0.81, "RPBE": 0.93, "range": "0.12 eV, 14% of their mean size (0.10 eV without RPBE)", "signs": "agree"}, "in_rev-vdW-DF2": {"bonded": "C to 1 Si", "bonded_on_the_clean_face": "C to 1 Mo", "bonds_to_the_slab_Å": {"C1–Si(s)": [2.03]}, "own_bonds_Å": {"C1–O2": 1.13}, "bader_charge_e": -0.02, "bader_charges_e": {"C1": 0.99, "O2": -1.01}, "work_function_eV": {"the_layer_alone": 6.09, "with_it": 5.62}, "wavenumbers_cm-1": "50 55 244 283 368 2165", "to_the_nearest_spectators_Å": ["C1–O(l) 2.60", "C1–O(l) 2.72", "C1–O(l) 2.90"], "structure_Å": "C1 0.00 0.00 1.51; O2 0.16 0.61 2.44; Si(s) -0.18 -1.09 -0.20; O(l) 1.37 -0.63 -0.60; O(l) -1.80 -1.51 0.14; O(l) -0.83 0.15 -1.27"}, "notes_on_the_results": {"doubts": ["CO*, with the layer, moves an atom of the slab by about 1.5 Å, so it doesn't simply lie on the face as that was cut."]}, "run_times": ["a search for a fragment's layers with the learned potential PET-MAD (104 atoms): 3,660 s on 16 vCPUs (AMD EPYC).", "anneals by molecular dynamics, and relaxations with a learned potential, and not DFT (95 atoms): 125 s on one shared H100.", "relaxations with a learned potential, and not DFT, 2 runs (95 to 97 atoms): 1 to 3 s each on one shared H100.", "rev-vdW-DF2 relaxation of a slab in our DFT code, 7 runs (95 to 97 atoms): 78 to 492 s each on 16 vCPUs (AMD EPYC, Intel Xeon).", "rev-vdW-DF2 single point on a slab in our DFT code, with a search for lower electronic states, 5 runs (95 to 97 atoms): 35 to 1,156 s each on 16 vCPUs (AMD EPYC, Intel Xeon).", "a search for a fragment's poses with the learned potential PET-MAD (74 atoms): 172 s on 16 vCPUs (AMD EPYC).", "a search for a fragment's poses among spectators with the learned potential PET-MAD (97 atoms): 1,890 s on 16 vCPUs (AMD EPYC).", "r²SCAN+rVV10 single point on a slab in our DFT code, with a search for lower electronic states, 3 runs (95 to 97 atoms): 177 to 347 s each on 16 vCPUs (AMD EPYC, Intel Xeon).", "optB88-vdW single point on a slab in our DFT code, with a search for lower electronic states, 3 runs (95 to 97 atoms): 55 to 107 s each on 16 vCPUs (AMD EPYC, Intel Xeon).", "RPBE single point on a slab in our DFT code, with a search for lower electronic states, 3 runs (95 to 97 atoms): 44 to 80 s each on 16 vCPUs (AMD EPYC).", "rev-vdW-DF2 force constants of an adsorbate by finite differences in our DFT code (97 atoms): 866 s on 16 vCPUs (Intel Xeon)."]}